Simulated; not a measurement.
{"series": "Crystals of Al with 3 ligands bound by 1 Cl, 1 ligand bound by 1 O", "what_changes": "the ligands, or the crystal's form", "about": "These values are gathered from the members' own records, and the series may have further members that aren't given here. A pair of members is compared in the methods that have both. The methods disagree on it if two put it in opposite orders, each by more than any stated margin, and it's otherwise too close to tell if one is within that margin. Signs are counted likewise. A percentage is null where the mean size is within the margin. Agreement between methods doesn't show that they're right.", "quantities": [{"quantity": "the static energy of sublimation, in kJ/mol", "methods_and_checks": ["Plane-wave PAW DFT in VASP 6.6.1, at 520 eV, without spin–orbit coupling. rev-vdW-DF2 relaxed the crystal, with its cell and in its starting symmetry unless a mode at Γ proved clearly unstable, and the free molecule. r²SCAN-D4, r²SCAN+rVV10 and, in all but the dearest crystals, PBE0-D4 are single points on those structures. The compound is taken to stay this crystal and to evaporate whole: melting, other crystal forms, the loss of a ligand and decomposition weren't calculated, so a value doesn't show that it can be sublimed. In a check against measurements, rev-vdW-DF2 met our marks for enthalpies and temperatures, but missed our mark for changes between like compounds. They're mostly halides, carbonyls, cyclopentadienyls and β-diketonates, with no amide or alkoxide. Some vibrations, single points and gases' shapes were redone after its first scores. On 69 measured crystals the enthalpy's mean error was 13% in rev-vdW-DF2, 13% in r²SCAN-D4, 19% in r²SCAN+rVV10 and 11% in PBE0-D4, with biases of +8%, +3%, +17% and +3%. Part of that is the measurements', as two of one compound differ by 13% on average, in the 39 that have several. In rev-vdW-DF2 the change between 92 like pairs was off by 14 kJ/mol (81% of its mean size), with the right sign in 40 of the 53 changes of 10 kJ/mol or more. On 29, the kelvins at which a measured pressure is reached were off by 8%, 12%, 8% and 12%, in that order of methods, and the pressures by a mean 1.0, 1.6, 1.0 and 1.7 powers of ten. For the 16 metal-organics, hypothetical packings included, log10 of the calculated pressure over the measured one averaged +1.2, +1.9, +0.1 and +2.4, and 9 M(acac)3's entropies of sublimation were 12 to 20% too high, which r²SCAN+rVV10's high enthalpies offset. Hypothetical packings were off by 24% in 25 enthalpies and 15% in 6 temperatures, in rev-vdW-DF2. The worst temperature, ZrBr4's, was off by -44%."], "members": [{"member": "Al(thf)Cl3 (thf is C1CCOC1) in P2_1/m, hypothetical, packed as its analogue in COD 2201346", "rev-vdW-DF2": 105.0, "r²SCAN-D4": 96.3, "r²SCAN+rVV10": 105.8, "PBE0-D4": 99.1}, {"member": "Al(C4H10O)Cl3 (C4H10O is CCOCC) in P2_1/c, COD 2202575", "rev-vdW-DF2": 99.0, "r²SCAN-D4": 90.3, "r²SCAN+rVV10": 99.4, "PBE0-D4": 91.1}], "agreement": {"margin": 2.0, "all methods": {"on_each_member's_sign": {"agree": 2, "disagree": 0}, "on_each_pair's_order": {"agree": 1, "disagree": 0}}, "r²SCAN-D4 against rev-vdW-DF2": {"on_each_member's_sign": {"agree": 2, "disagree": 0}, "on_each_pair's_order": {"agree": 1, "disagree": 0}, "mean_difference": -8.7, "mean_absolute_difference_as_percent_of_the_mean_size": 8.5, "mean_absolute_difference_in_changes_between_members_as_percent_of_their_mean_size": 0.0}, "r²SCAN+rVV10 against rev-vdW-DF2": {"on_each_member's_sign": {"agree": 2, "disagree": 0}, "on_each_pair's_order": {"agree": 1, "disagree": 0}, "mean_difference": 0.6, "mean_absolute_difference_as_percent_of_the_mean_size": 0.6, "mean_absolute_difference_in_changes_between_members_as_percent_of_their_mean_size": 6.7}, "PBE0-D4 against rev-vdW-DF2": {"on_each_member's_sign": {"agree": 2, "disagree": 0}, "on_each_pair's_order": {"agree": 1, "disagree": 0}, "mean_difference": -6.9, "mean_absolute_difference_as_percent_of_the_mean_size": 6.8, "mean_absolute_difference_in_changes_between_members_as_percent_of_their_mean_size": 33.3}}}, {"quantity": "the temperature at which the crystal's vapour pressure is 133 Pa, in K", "methods_and_checks": ["Plane-wave PAW DFT in VASP 6.6.1, at 520 eV, without spin–orbit coupling. rev-vdW-DF2 relaxed the crystal, with its cell and in its starting symmetry unless a mode at Γ proved clearly unstable, and the free molecule. r²SCAN-D4, r²SCAN+rVV10 and, in all but the dearest crystals, PBE0-D4 are single points on those structures. The compound is taken to stay this crystal and to evaporate whole: melting, other crystal forms, the loss of a ligand and decomposition weren't calculated, so a value doesn't show that it can be sublimed. Every method shares rev-vdW-DF2's harmonic vibrations. The crystal has no thermal expansion or disorder, which overstates the entropy of sublimation and the pressure. The gas is ideal, with one conformer and any mirror image. Above its melting point the real pressure is the liquid's, which is lower. In a check against measurements, rev-vdW-DF2 met our marks for enthalpies and temperatures, but missed our mark for changes between like compounds. They're mostly halides, carbonyls, cyclopentadienyls and β-diketonates, with no amide or alkoxide. Some vibrations, single points and gases' shapes were redone after its first scores. On 69 measured crystals the enthalpy's mean error was 13% in rev-vdW-DF2, 13% in r²SCAN-D4, 19% in r²SCAN+rVV10 and 11% in PBE0-D4, with biases of +8%, +3%, +17% and +3%. Part of that is the measurements', as two of one compound differ by 13% on average, in the 39 that have several. In rev-vdW-DF2 the change between 92 like pairs was off by 14 kJ/mol (81% of its mean size), with the right sign in 40 of the 53 changes of 10 kJ/mol or more. On 29, the kelvins at which a measured pressure is reached were off by 8%, 12%, 8% and 12%, in that order of methods, and the pressures by a mean 1.0, 1.6, 1.0 and 1.7 powers of ten. For the 16 metal-organics, hypothetical packings included, log10 of the calculated pressure over the measured one averaged +1.2, +1.9, +0.1 and +2.4, and 9 M(acac)3's entropies of sublimation were 12 to 20% too high, which r²SCAN+rVV10's high enthalpies offset. Hypothetical packings were off by 24% in 25 enthalpies and 15% in 6 temperatures, in rev-vdW-DF2. The worst temperature, ZrBr4's, was off by -44%."], "members": [{"member": "Al(thf)Cl3 (thf is C1CCOC1) in P2_1/m, hypothetical, packed as its analogue in COD 2201346", "rev-vdW-DF2": 392.0, "r²SCAN-D4": 358.0, "r²SCAN+rVV10": 395.0, "PBE0-D4": 369.0}, {"member": "Al(C4H10O)Cl3 (C4H10O is CCOCC) in P2_1/c, COD 2202575", "rev-vdW-DF2": 371.0, "r²SCAN-D4": 336.0, "r²SCAN+rVV10": 372.0, "PBE0-D4": 339.0}], "agreement": {"margin": 5.0, "all methods": {"on_each_member's_sign": {"agree": 2, "disagree": 0}, "on_each_pair's_order": {"agree": 1, "disagree": 0}}, "r²SCAN-D4 against rev-vdW-DF2": {"on_each_member's_sign": {"agree": 2, "disagree": 0}, "on_each_pair's_order": {"agree": 1, "disagree": 0}, "mean_difference": -34.5, "mean_absolute_difference_as_percent_of_the_mean_size": 9.0, "mean_absolute_difference_in_changes_between_members_as_percent_of_their_mean_size": 4.8}, "r²SCAN+rVV10 against rev-vdW-DF2": {"on_each_member's_sign": {"agree": 2, "disagree": 0}, "on_each_pair's_order": {"agree": 1, "disagree": 0}, "mean_difference": 2.0, "mean_absolute_difference_as_percent_of_the_mean_size": 0.5, "mean_absolute_difference_in_changes_between_members_as_percent_of_their_mean_size": 9.5}, "PBE0-D4 against rev-vdW-DF2": {"on_each_member's_sign": {"agree": 2, "disagree": 0}, "on_each_pair's_order": {"agree": 1, "disagree": 0}, "mean_difference": -27.5, "mean_absolute_difference_as_percent_of_the_mean_size": 7.2, "mean_absolute_difference_in_changes_between_members_as_percent_of_their_mean_size": 42.9}}}]}